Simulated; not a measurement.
{"formula": "KTl2BiBr6", "space_group": "R3", "property": "orbital make-up of the electronic states", "method": {"name": "r²SCAN+rVV10, with Löwdin's projections of the states", "program": "our DFT code", "known_error": "In our tests on 61 crystals, our DFT code and VASP agreed within 0.05 eV on a centre and 1 point on a share nine times in ten, but another choice of orbitals often changes a share by 10 to 60% of itself, and typically moves a centre by 0.1 eV, or by 0.3 for an early metal's d and 0.7 for a metal's p."}, "notes": ["Our DFT code projects the states on free atoms' orbitals, made orthogonal by Löwdin's method, and our own script averages over energy, so counts and shares are approximate.", "A shell's centre is the mean energy of the middle 80% of its filled states, over all its element's atoms, and its marks are the means around their 10% and 90% points. Its count includes its share of the bonds, so a formally empty shell has one too.", "Energies are from the valence-band top, and states are counted down to −17 eV. A shell may have gaps between its marks, so its centre is a mean and needn't be a level. Weight in a distant band can pull a mark far out, and the centre too.", "The shares of the highest filled and the lowest empty state are means over any states that are degenerate with them. Those within 0.3 eV can differ, since a flatter band nearby can outweigh that state.", "The rest of the states lies in shells that aren't named, such as most elements' outer s, or in no orbital, as between the atoms. Most metals' empty p shells aren't projected on, so their neighbours' counts and shares take in part of that weight.", "These states are calculated without spin–orbit coupling, which would split Bi 6p, Br 4p and Tl 6p.", "The remaining notes are on the crystal's structure and ground state.", "Without spin–orbit coupling, the gap in r²SCAN+rVV10 of a compound of Pb, Bi or Po can be far wider than the real one, as it is in PbTe and Bi₂Te₃.", "With spin–orbit coupling a gap in r²SCAN+rVV10 is usually too narrow, so it needn't be nearer the real one than the gap without."], "caution": "The crystal's structure or ground state is in some doubt; see the notes after the results.", "values": {"filled_shells": {"K 3p": {"electrons_per_atom": 6.0, "centre_eV": -12.13, "lower_mark_eV": -12.3, "upper_mark_eV": -12.1}, "Tl 6s": {"electrons_per_atom": 2.0, "centre_eV": -3.24, "lower_mark_eV": -4.2, "upper_mark_eV": -0.2}, "Tl 6p": {"electrons_per_atom": 0.8, "centre_eV": null, "lower_mark_eV": null, "upper_mark_eV": -1.0}, "Bi 6s": {"electrons_per_atom": 2.0, "centre_eV": -9.29, "lower_mark_eV": -12.6, "upper_mark_eV": -2.7}, "Bi 6p": {"electrons_per_atom": 2.0, "centre_eV": null, "lower_mark_eV": null, "upper_mark_eV": -2.8}, "Br 4p": {"electrons_per_atom": 5.4, "centre_eV": -1.36, "lower_mark_eV": -3.2, "upper_mark_eV": -0.4}}, "shares_within_0.3_eV_of_the_valence_band_top_percent": {"Br 4p": 77, "Tl 6s": 19, "Bi 6s": 3, "Tl 6p": 1, "the rest": 1}, "shares_within_0.3_eV_of_the_conduction_band_bottom_percent": {"Bi 6p": 48, "Tl 6p": 21, "Br 4p": 18, "the rest": 13}, "shares_of_the_highest_filled_state_percent": {"Br 4p": 84, "Tl 6s": 10, "Bi 6s": 6, "the rest": 1}, "shares_of_the_lowest_empty_state_percent": {"Bi 6p": 42, "Tl 6p": 28, "Br 4p": 14, "Tl 6s": 1, "the rest": 15}}, "structure": {"cell": {"a": 8.225, "c": 19.026}, "sites": [["K", "3a", 0, 0, 0], ["Tl", "3a", 0, 0, 0.2212], ["Tl", "3a", 0, 0, 0.7373], ["Bi", "3a", 0, 0, 0.5134], ["Br", "9b", 0.0184, 0.738, 0.6071], ["Br", "9b", 0.0681, 0.3426, 0.1021]], "relaxed_in": "r²SCAN+rVV10", "starting_structure": "a calculated one from the Alexandria database"}, "ground_state": {"method": "r²SCAN+rVV10", "program": "our DFT code", "energy_above_hull_meV_per_atom": 53, "magnetic_order": "none"}, "notes_on_the_results": {"notes": ["Part of Tl 6p lies far down, among the s bands, which pull its lower mark down to −13.9 eV, and can pull its centre too, which comes out at −3.52 eV, so neither is given as a value.", "Part of Bi 6p lies far down, among the s bands, which pull its lower mark down to −12.4 eV, and can pull its centre too, which comes out at −3.82 eV, so neither is given as a value.", "The highest energy at which K 3p holds most of the states is −12.09 eV, and the next band begins 2.30 eV above that.", "The remaining notes are on the crystal's structure and ground state.", "The crystal's relaxation moved far from the starting structure."]}, "run_times": {"this_property": ["Our DFT code, r²SCAN+rVV10 single point with density of states (10 atoms, 4×4×4 k-mesh, 9×9×9 k-mesh for the density of states): 60 s on 16 vCPUs (Intel Xeon)."]}}